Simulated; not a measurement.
{"formula": "ScNbC2", "space_group": "P6_3/mmc", "property": "plasma frequency and Fermi velocity", "method": {"name": "r²SCAN", "program": "The DFT code and BoltzTraP2 26.3.1", "known_error": "In our tests on 28 metals, its plasma frequencies missed the measured ones by 13% in the median and were mostly too high, most of all in the magnets Fe and FeSn, at 1.7 and 2.6 times the measured."}, "notes": ["BoltzTraP2 interpolated the bands from 400 irreducible k-points. The sums over the Fermi surface are at 300 K, without spin–orbit coupling. The plasma frequency is Drude's, unscreened. All electrons are taken to have one mean free path λ, which isn't calculated. Correlations that make electrons heavier are left out."], "values": {"plasma_frequency_eV": 3.45, "rms_fermi_velocity_1e5_m_per_s": 5.79, "resistivity_times_mean_free_path_1e-16_ohm_m2": 24.5, "lowest_plasma_frequency_eV": 3.1, "highest_plasma_frequency_eV": 4.05, "resistivity_times_mean_free_path_along_best_axis_1e-16_ohm_m2": 18.9, "resistivity_times_mean_free_path_along_worst_axis_1e-16_ohm_m2": 28.7}, "structure": {"cell": {"a": 3.228, "c": 10.437}, "sites": [["Sc", "2a", 0, 0, 0], ["Nb", "2c", "1/3", "2/3", 0.25], ["C", "4f", "1/3", "2/3", 0.6316]], "relaxed_in": "r²SCAN", "starting_structure": "a calculated one from the Alexandria database"}, "ground_state": {"method": "r²SCAN", "program": "dft", "energy_above_hull_meV_per_atom": 118, "magnetic_order": "none"}, "notes_on_the_results": {"notes": ["The plasma frequency is 3.10 eV in the ab plane and 4.05 along c, with a root mean square of 3.45. On their own k-mesh, these sums have 0.16 states per eV and atom at the Fermi level.", "The resistivity times λ is 28.7 × 10⁻¹⁶ Ω m² in the ab plane and 18.9 along c, with a harmonic mean of 24.5.", "The remaining notes are on the crystal's structure and ground state.", "The crystal lies 118 meV per atom above another structure of this formula, one from OQMD in space group R-3m."]}, "run_times": {"this_property": ["r²SCAN single point with band energies, 2 runs (8 atoms, 576 k-points): 10 s (bands at 72 k-points) and 12 s (bands at 176 k-points) on 4 vCPUs (AMD EPYC).", "r²SCAN single point with band energies, 3 runs (8 atoms, 576 k-points): from 6 s to 8 s (both of those: bands at 320 k-points) on 16 vCPUs (AMD EPYC), summing to 21 s.", "BoltzTraP2, band interpolation and Boltzmann transport, 3 runs (8 atoms, 3 bands): from 4 s (400 irreducible k-points) to 6 s (176 irreducible k-points) on 4 vCPUs (AMD EPYC), summing to 15 s.", "Together these used 8.1 vCPU-minutes."]}}